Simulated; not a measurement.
{"formula": "Sc0.25Hf0.75CoGe", "space_group": "Pnma", "property": "random alloy", "of": {"alloy": "Sc1-xHfxCoGe", "x": 0.75}, "method": {"name": "r²SCAN on a special quasirandom cell of 60 atoms, at 0 K and without the entropy of mixing", "program": "The DFT code, and icet 4.0 for the arrangement", "known_error": "We have no test on such alloys, and in our tests on eight alloys of two metals, the mixing energy missed the measured or fitted one by 17 meV per atom on average, and by 48 in Cu–Au."}, "notes": ["In our tests on metals, r²SCAN made strong magnets' moments 14% too large on average, and gave moments to many that have no magnetic order, which can also shift a mixing energy.", "r²SCAN puts the magnetic metals Cr, Fe and Co too low in energy beside many of their compounds, so one that has been made can seem unstable, most of all where that element is among its competing phases. In our tests, the formation energies of CoSb, Co₂P, Zr₂Co, HfCo₂, FeGe, FeSi and Cr₃Si lay about 0.1 to 0.2 eV per atom above measured ones, but those of Pt's alloys with Cr or Fe (CrPt₃, FePt, FePt₃ and Fe₃Pt) lay about as far below."], "caution": "Some of these results are doubtful; see the notes after them.", "values": {"mixing_energy_meV_per_atom": 1.3, "interaction_parameter_eV_per_shared_site": 0.02, "formation_energy_eV_per_atom": -0.643, "net_spin_moment_μB_per_atom": 0.25, "mean_sizes_of_spin_moments_in_atomic_spheres_μB": {"Hf": 0.05, "Sc": 0.1, "Co": 0.92}, "density_g_per_cm3": 10.1, "volume_Å3_per_atom": 15.17, "volume_above_vegards_law_percent": -0.1}, "structure": {"cell": {"a": 6.443, "b": 4.039, "c": 6.993}, "sites": [[{"Sc": 0.25, "Hf": 0.75}, "4c", 0.0058, 0.25, 0.2026], ["Co", "4c", 0.3421, 0.25, 0.9377], ["Ge", "4c", 0.2181, 0.25, 0.6058]], "relaxed_in": "r²SCAN", "starting_structure": "one between the relaxed ScCoGe and HfCoGe, both begun in the structure of ScCoGe, which is a calculated one from the Materials Project"}, "ground_state": {"method": "r²SCAN", "program": "dft", "energy_above_hull_meV_per_atom": 1}, "notes_on_the_results": {"notes": ["Those differ slightly, which adds to the error of any difference between the runs, and can by itself fail a check.", "The mixing energy takes the end members on the cell's own k-points, and would be 1.2 meV per atom with them on their usual meshes. In our tests on small cells of metals, the k-points left errors of up to 4 meV per atom in the mixing energy.", "The cell's spins were started in the ferromagnetic order that was found for HfCoGe. Another cell, which was started in ScCoGe's order, gave a mixing energy of 17.0 meV per atom, at x = 0.75. No other start was tried, so a lower state may exist, and a real alloy's spins may be disordered. The mixing energy is taken from each end member's own lowest state, which for ScCoGe is antiferromagnetic.", "The structure is the supercell's average, in ScCoGe's symmetry, and the atoms lie up to 0.06 Å from its sites. A learned potential took the relaxation's first steps, and DFT finished it.", "The formation energy is relative to hcp Hf, hcp Sc (ferromagnetic in r²SCAN, unlike the real metal; the moments lower that metal by about 40 meV per Sc atom), ferromagnetic fcc Co (lower in r²SCAN than its usual form) and diamond Ge."]}, "run_times": {"this_property": ["r²SCAN single point, 4 runs (12 atoms): from 13 s (240 k-points, light settings) to 2.2 min (504 k-points, spin-polarised) on 4 vCPUs, summing to 3.0 min.", "r²SCAN single point, 17 runs (spin-polarised): from 8 s (12 atoms, 252 k-points, light settings) to 47 s (24 atoms, 5×5×5 k-mesh, light settings) on 16 vCPUs, summing to 6.9 min.", "r²SCAN relaxation (12 atoms, 224 k-points, spin-polarised, 6 steps): 55 s on 4 vCPUs (Intel Xeon 6975P-C).", "r²SCAN relaxation (12 atoms, 224 k-points, spin-polarised, 6 steps): 6 s on one H100 GPU.", "r²SCAN relaxation, 3 runs (spin-polarised, 6 steps): from 25 s (12 atoms, 224 k-points) to 46 s (24 atoms, 120 k-points) on 16 vCPUs (AMD EPYC), summing to 99 s.", "r²SCAN single point, 4 runs (spin-polarised, light settings): from 39 s (24 atoms, 126 k-points) to 2.2 min (12 atoms, 240 k-points) on 16 vCPUs (AMD EPYC), summing to 4.7 min.", "r²SCAN single point with band energies, 2 runs (24 atoms, 240 k-points, spin-polarised): 84 s (bands at 66 k-points) and 2.3 min (bands at 198 k-points) on 16 vCPUs (AMD EPYC).", "The learned potential PET-OMat, first guess at the structure, which DFT may not use (12 atoms): 7 s on 4 vCPUs (Intel Xeon).", "r²SCAN single point, 2 runs (12 atoms): 27 s (240 k-points, light settings) and 29 s (54 k-points, spin-polarised) on 4 vCPUs (Intel Xeon).", "r²SCAN single point, 24 runs (spin-polarised): from 8 s (12 atoms, 270 k-points, light settings) to 26 min (48 atoms, 150 k-points) on 16 vCPUs, summing to 58 min.", "r²SCAN relaxation, 4 runs (spin-polarised): from 26 s (12 atoms, 224 k-points, 7 steps) to 15 min (48 atoms, 4×4×4 k-mesh, 6 steps) on 16 vCPUs, summing to 30 min.", "r²SCAN single point with band energies (12 atoms, 540 k-points, bands at 224 k-points, spin-polarised): 29 s on 16 vCPUs (AMD EPYC).", "The learned potential PET-OMat, relaxations of the shaken end members, with the choice of their supercell, 2 runs: 24 s (48 atoms) and 25 s (60 atoms) on 4 vCPUs (Intel Xeon).", "icet and the learned potential PET-OMat, search for a special quasirandom structure, and its relaxation to start DFT from, 2 runs: 22 s (60 atoms) and 25 s (48 atoms) on 4 vCPUs (Intel Xeon).", "Together these used 29 vCPU-hours and 6 s of an H100.", "Its runs, timed or not, include those on its pure end members."]}}